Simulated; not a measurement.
{"formula": "Na4Zr2Si3O12", "space_group": "R-3c", "property": "spin–orbit splittings at the band edges", "method": {"name": "r²SCAN with spin–orbit coupling", "program": "dft", "known_error": "In our tests on 11 semiconductors with no atom heavier than tellurium, r²SCAN's split-off energies were typically 5% under the measured ones (in Carrier and Wei, arXiv:cond-mat/0403409), while its gaps are usually too narrow, and its spin splittings have had only one test against measurement (Sakano et al., arXiv:1205.3005)."}, "notes": ["The bands, and so the gap, were made self-consistent with spin–orbit coupling, with no atom moved.", "The crystal has an inversion, which with time reversal keeps every level twofold, so no band's spins are split.", "The remaining notes are on the crystal's structure and ground state.", "A measured crystal that otherwise matches it is reported with a distortion to a lower symmetry, which the calculated one lacks.", "The gap in r²SCAN is typically 20 to 30% too narrow, by our tests."], "values": {"r²SCAN_gap_without_the_coupling_eV": 5.07, "r²SCAN_gap_with_the_coupling_eV": 5.07, "valence_top_at": "Γ", "conduction_bottom_at": "Γ", "valence_spin_splitting_meV": 0, "valence_spin_splitting_coefficient_α_eV_Å": 0, "conduction_spin_splitting_meV": 0, "conduction_spin_splitting_coefficient_α_eV_Å": 0}, "structure": {"cell": {"a": 9.224, "c": 21.989}, "sites": [["Na", "6b", 0, 0, 0], ["Na", "18e", 0.3675, 0, 0.25], ["Zr", "12c", 0, 0, 0.146], ["Si", "18e", 0.7022, 0, 0.25], ["O", "36f", 0.012, 0.2003, 0.6902], ["O", "36f", 0.0176, 0.1844, 0.417]], "relaxed_in": "r²SCAN", "starting_structure": "a calculated one from the Materials Project"}, "ground_state": {"method": "r²SCAN", "program": "dft", "energy_above_hull_meV_per_atom": 2, "magnetic_order": "none"}, "notes_on_the_results": {"notes": ["Without the coupling, neither edge is a threefold level that lies clear of the other bands, so no split-off energy is given."]}, "run_times": {"this_property": ["r²SCAN+SOC single point with band energies (42 atoms, 3×3×3 k-mesh, with a search for the band edges over many further k-points): 24 s on 16 vCPUs (AMD EPYC)."]}}